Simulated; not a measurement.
{"fragment": "CHCHCHCHC", "formula": "C5H4", "face": "η₂-CuAl(001)", "about": "Part of a network of reactions for the thermal atomic layer deposition of CuAl on itself. The slab was cut from the crystal at rev-vdW-DF2's lattice (a = 12.064, b = 4.085, c = 6.914 Å), and is 11.3 Å thick, with its lowest 70% of atoms held and Al and Cu outermost. That cell is monoclinic, with β = 124.9°. In rev-vdW-DF2 it had the lowest surface energy of 43 endings of 6 low-index faces that aren't polar, each in its smallest cell, at chemical potentials midway between those of the film's equilibria with its two neighbouring solids. In rev-vdW-DF2's tests of this slab with Cl, CO and an adatom, a finer k-mesh than the energies' moved an energy of adsorption by up to 0.02 eV (1.6%), a wider cell (where the site was the same) by 0.01 eV (1.1%), and more held layers by 0.05 eV (3.6%), where the percentages are of those energies' mean size. The film is taken to be this form of the crystal, though it may grow in another, or be amorphous.", "method": "Plane-wave PAW DFT. rev-vdW-DF2 made the structures and vibrations, from starts that learned potentials proposed, and r²SCAN+rVV10, optB88-vdW and RPBE are single points on those structures. optB88-vdW is close kin to rev-vdW-DF2, so their agreement shows little, and RPBE has no dispersion, so it binds large fragments too weakly. A star marks what is adsorbed. Each fragment is alone in its cell on a clean face, where a film that grows is crowded and rough. Energies are electronic, with no zero-point energy unless they say so. The slab is Al60Cu55, with its lowest 80 atoms held, in a cell of 1.23 nm² by 30 Å, with a dipole correction. Its k-mesh is 2×2 shifted for structures and 3×3 shifted for energies, which are extrapolated from a Gaussian smearing of 0.2 eV. Each energy had a search for lower electronic states. rev-vdW-DF2's also tested for a magnet, and the other methods have spin only where it found one. Free molecules and solids were relaxed in rev-vdW-DF2 too, in cells and meshes of their own, and each method has one cutoff for them and the slab. Atoms count as bonded within 1.22 times the sum of their covalent radii plus 0.1 Å, and hollows of different stacking aren't told apart. Wavenumbers are with the slab held still, so by the reduced mass the stretch of a bond to one of its atoms is too low, by up to about half where that atom is much the lighter.", "search": "The learned potential PET-MAD relaxed 112 starts, which were made by docking it at random sites. It then tried 96 changes to the lowest. Another learned potential relaxed 144 more starts. DFT relaxed 5 of the proposed structures.", "known_errors": ["Against 9 binding energies of H, O and small molecules on Ru, Rh and Ir, derived from measurements, the mean absolute error was 0.33 eV (29% of the mean size) in rev-vdW-DF2, 0.49 (43%) in r²SCAN+rVV10, 0.33 (29%) in optB88-vdW and 0.29 (25%) in RPBE. In rev-vdW-DF2, all of them were too strong. RPBE's error is mostly that of NH₃ and two alkanes, which it binds too weakly or not at all. In rev-vdW-DF2, 7 differences between them of over 0.2 eV (0.61 on average) were 25% off, and 100% had the right sign. So rev-vdW-DF2 missed our pass mark (0.2 eV and 25%, with differences under 50% off and 85% right in sign). Trends between faces are barely tested. No measured case had a halogen, a precursor or a large ligand, or was on Mo or a compound.", "A random 75 early fragments were searched again, about three times as hard and from another seed. In rev-vdW-DF2 that found a state over 0.1 eV lower (3% of a mean formation energy) in 6 of them, by at most 0.8 eV. The larger ones among them had had about 50 to 65 starts on PET-MAD, where later ones have 112."], "first_starts_that_became_something_else_on_PET-MAD": {"cyclo[CCHCHCHCH]*": 3, "cyclo[CH(C)CHCHCH]*": 1, "CHCHCHCCH*": 1}, "formation_energy_eV": {"reaction": "5 CH4(g) → CHCHCHCHC* + 8 H2(g)", "rev-vdW-DF2": 6.17, "r²SCAN+rVV10": 6.95, "optB88-vdW": 5.93, "RPBE": 7.37, "range": "1.44 eV, 22% of their mean size (1.02 eV without RPBE)", "signs": "agree"}, "in_rev-vdW-DF2": {"bonded": "C to 2 Al and 2 Cu; C to 1 Al", "bonds_to_the_slab_Å": {"C1–Al(s)": [1.96, 2.01], "C1–Cu(s)": [2.16, 2.16], "C8–Al(s)": [1.94]}, "own_bonds_Å": {"C1–C2": 1.45, "C2–H3": 1.1, "C2–C4": 1.38, "C4–H5": 1.09, "C4–C6": 1.43, "C6–H7": 1.1, "C6–C8": 1.37, "C8–H9": 1.1}, "bader_charge_e": -2.35, "bader_charges_e": {"C1": -1.52, "C2": -0.02, "H3": -0.01, "C4": -0.03, "H5": 0.01, "C6": -0.03, "H7": 0.01, "C8": -0.73, "H9": -0.02}, "work_function_eV": {"clean": 4.09, "with_it": 4.19}, "d_band_centre_of_the_bonded_atoms_when_clean_eV": -3.45, "largest_move_of_a_slab_atom_Å": 0.67, "poses_and_their_eV_above_it_on_the_structures_mesh": [["C to 2 Al and 2 Cu; C to 1 Al", 0.0], ["C to 2 Al and 2 Cu; C to 1 Cu; C to 2 Al", 0.04], ["C to 2 Al and 2 Cu; C to 1 Al and 1 Cu; C to 1 Al; C to 2 Al", 0.12], ["C to 2 Al and 2 Cu; C to 1 Al; C to 2 Al", 0.24]], "structure_Å": "C1 0.00 0.00 1.01; C2 -0.12 -0.20 2.44; H3 -0.65 -1.10 2.79; C4 0.35 0.60 3.46; H5 0.14 0.26 4.48; C6 1.08 1.83 3.35; H7 1.34 2.29 4.32; C8 1.45 2.46 2.19; H9 2.01 3.41 2.31; Al(s) -0.80 -1.36 -0.15; Cu(s) -1.60 1.05 0.01; Cu(s) 1.69 -0.90 0.01; Al(s) 0.99 1.67 0.48"}, "run_times": ["a search for a fragment's poses with the learned potential PET-MAD (124 atoms): 1,214 s on 16 vCPUs (AMD EPYC).", "relaxations with a learned potential, and not DFT (124 atoms): 25 s on one shared H100.", "rev-vdW-DF2 relaxation of a slab, 6 runs (115 to 124 atoms): 109 to 408 s each on 16 vCPUs (AMD EPYC, Intel Xeon).", "rev-vdW-DF2 single point on a slab, with a search for lower electronic states, 4 runs (115 to 124 atoms): 36 to 1,595 s each on 16 vCPUs (AMD EPYC, Intel Xeon).", "r²SCAN+rVV10 single point on a slab, with a search for lower electronic states, 2 runs (115 to 124 atoms): 228 to 258 s each on 16 vCPUs (AMD EPYC, Intel Xeon).", "optB88-vdW single point on a slab, with a search for lower electronic states, 2 runs (115 to 124 atoms): 135 to 225 s each on 16 vCPUs (Intel Xeon).", "RPBE single point on a slab, with a search for lower electronic states, 2 runs (115 to 124 atoms): 40 to 85 s each on 16 vCPUs (AMD EPYC).", "rev-vdW-DF2 force constants of an adsorbate by finite differences in the DFT code, 2 runs (124 atoms): 1,259 to 1,462 s each on 16 vCPUs (AMD EPYC, Intel Xeon)."]}